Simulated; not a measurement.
{"formula": "Au2GeP2", "space_group": "C2/m", "property": "band gap", "method": {"name": "HSE06, without phonons or spin–orbit coupling, but for the values that name the coupling", "program": "dft", "known_error": "In our tests HSE06 closed several narrow gaps, of up to 0.3 eV, and an optical one of 0.75 eV. A zero can also be false where the real crystal has a lower symmetry."}, "structure": {"cell": {"a": 5.966, "b": 14.935, "c": 4.78, "beta": 114.32}, "sites": [["Au", "4e", 0.25, 0.25, 0], ["Au", "4h", 0, 0.1124, 0.5], ["Ge", "4i", 0.2912, 0, 0.9929], ["P", "8j", 0.1863, 0.3765, 0.6842]], "relaxed_in": "r²SCAN", "starting_structure": "a calculated one, made by putting other elements into a structure from the Materials Project or the Crystallography Open Database and relaxing it with the learned potential PET-OMat"}, "values": {"band_gap_eV": 0.0, "band_gap_with_spin_orbit_eV": 0.0}, "ground_state": {"method": "r²SCAN", "program": "dft", "energy_above_hull_meV_per_atom": 71, "band_gap_eV": 0.0, "band_gap_with_spin_orbit_eV": 0.0, "magnetic_order": "none"}, "notes_on_the_results": {"notes": ["When HSE06 is made self-consistent with spin–orbit coupling, there is still no gap."]}, "run_times": {"this_property": ["HSE06 single point with band energies (10 atoms, 72 k-points, bands at 13 k-points): 27 s on 16 vCPUs (AMD EPYC).", "r²SCAN+SOC single point with band energies (10 atoms, 160 k-points, with a search for the band edges over many further k-points): 38 s on 16 vCPUs (AMD EPYC).", "HSE06+SOC single point with band energies (10 atoms, 72 k-points, bands at 5 k-points): 2.4 min on 32 vCPUs (AMD EPYC).", "Together these used 93 vCPU-minutes."]}}